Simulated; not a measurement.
{"formula": "LaPtGa6", "space_group": "P4/mmm", "property": "electron–phonon coupling and superconductivity", "method": {"name": "Harmonic phonons and their coupling to the electrons by linear response in r²SCAN, without spin–orbit coupling, and then the isotropic Eliashberg equations, with an assumed μ* of 0.13, the conventional value (arXiv:cond-mat/9604124), which we take at the phonons' root mean square energy", "program": "dft", "known_error": "In our tests on 39 superconductors it gave 0.3 to 5.5 times the measured transition temperature, and typically 1.3 times, on 20 its λ was typically 1.5 times the value inferred from experiment, and a few metals that hardly superconduct, or don't, got transitions of up to 12 K."}, "notes": ["The mesh of phonons stands for a supercell 12 Å wide. The electrons' smearing of 0.4 eV, with which the phonons were calculated, can hide a weak charge-density wave. For the sums over the Fermi surface, the phonons and their coupling were interpolated onto a much denser mesh.", "Spin–orbit coupling is left out, which may matter with Pt.", "Our own script gets the gap at 0 K, which is Δ and not 2Δ, from the isotropic transition by Mitrović's fit, the coherence length from that gap, and the penetration depth from λ and the plasma energy, as means over directions for a crystal without defects."], "caution": "Some of these results are doubtful; see the notes after them.", "structure": {"cell": {"a": 4.373, "c": 7.955}, "sites": [["La", "1a", 0, 0, 0], ["Pt", "1b", 0, 0, 0.5], ["Ga", "2h", 0.5, 0.5, 0.1521], ["Ga", "4i", 0, 0.5, 0.3294]], "relaxed_in": "r²SCAN", "starting_structure": "a calculated one from the Alexandria database"}, "values": {"electron_phonon_coupling_lambda": 0.44, "lambda_by_the_element_that_moves": {"La": 0.08, "Pt": 0.07, "Ga": 0.3}, "three_lowest_branches_share_of_lambda_percent": 25, "most_strongly_coupled_share_of_the_zone_that_gives_half_of_lambda_percent": 38, "superconducting_temperature_K": 0.42, "superconducting_temperature_at_other_mu_star_K": {"0.10": 0.85, "0.16": 0.17}, "superconducting_temperature_anisotropic_K": 0.46, "superconducting_temperature_by_mcmillans_formula_K": 0.51, "superconducting_temperature_by_allen_and_dynes_formula_K": 0.52, "superconducting_gap_meV": 0.064, "london_penetration_depth_nm": 50, "coherence_length_nm": 1700, "sommerfeld_coefficient_with_phonon_enhancement_mJ_per_K2_per_mol_of_formula_units": 7.6, "states_of_both_spins_at_fermi_level_per_eV_per_atom": 0.28, "plasma_energy_eV": 4.8, "root_mean_square_fermi_speed_1e6_m_per_s": 0.77, "coupling_weighted_logarithmic_mean_phonon_energy_meV": 12, "coupling_weighted_root_mean_square_phonon_energy_meV": 15, "lambda_times_mean_square_phonon_energy_meV2": 100, "phonon_energy_below_which_half_of_lambda_lies_meV": 12, "highest_phonon_energy_meV": 33}, "ground_state": {"method": "r²SCAN", "program": "dft", "energy_above_hull_meV_per_atom": 0, "magnetic_order": "none"}, "notes_on_the_results": {"notes": ["The anisotropic transition temperature is from equations that let the gap vary over the Fermi surface, and follow the density of states away from the Fermi level. At a quarter of that temperature, the middle 90% of the states at the Fermi level have gaps of 0.060 to 0.078 meV, a spread of 26% of their mean. With a transition under 1 K, that spread is unsure, and isn't among the values.", "With an eighth of the points on the mesh for the Fermi surface, λ comes out within 1%, and the transition within 0.1 K. The full mesh's density of states is within 3% of the converged one. The phonons' own mesh wasn't refined. At q = (0, 0, 0.5), q = (0.5, 0, 0.5) and q = (0.5, 0.5, 0.5) in the reciprocal axes of the cell that is given, where a distortion would double the primitive cell, the phonons are merely interpolated, so an instability there could be missed."]}, "run_times": {"this_property": ["r²SCAN single point, 2 runs (8 atoms): 8 s (64 k-points) and 23 s (576 k-points) on 4 vCPUs (Intel Xeon).", "r²SCAN relaxation (8 atoms, 294 k-points, 5 steps): 25 s on 4 vCPUs (Intel Xeon).", "r²SCAN relaxation (8 atoms, 576 k-points, 5 steps): 19 s on 16 vCPUs (Intel Xeon).", "r²SCAN DFPT electron–phonon coupling with its ground state, Boltzmann resistivity and Eliashberg equations (8 atoms, 216 k-points, 8-point q-mesh, 4,096-point fine k- and q-mesh): 23 min on 60 vCPUs (Intel Xeon).", "Together these used 23 vCPU-hours."]}}